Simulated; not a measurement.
{"formula": "C4H5LiO6", "space_group": "P2_1", "property": "electric field gradients and quadrupole couplings", "method": {"name": "r²SCAN+rVV10", "program": "dft", "known_error": "In our tests on 74 crystals, 83 quadrupole couplings of various elements lay typically 10% from the measured ones, and within 25% four times in five, though small ones can be far off."}, "notes": ["The gradients are for atoms at rest. Vzz is the tensor's principal value of largest size. A coupling is the size of eQVzz/h, for the isotope's tabulated quadrupole moment Q (Stone, IAEA, INDC(NDS)-0833, 2021). A site's number counts its element's sites in the structure's order.", "Our tests had no ²H. Where water or a CH₃, NH₃ or NH₄ group turns, a measured coupling is an average, and can be far smaller.", "The remaining notes are on the crystal's structure and ground state.", "The gap in r²SCAN+rVV10 is typically 20 to 30% too narrow, by our tests."], "caution": "Some of these results are doubtful; see the notes after them.", "values": {"sites": {"Li": {"Vzz_1e21_V_per_m2": -0.064, "asymmetry": 0.46, "Vzz_axis": "at 59° to its shortest bond (to O)", "isotope": "7Li", "quadrupole_coupling_size_MHz": 0.062, "highest_NQR_line_MHz": 0.032}, "H1": {"Vzz_1e21_V_per_m2": 3.22, "asymmetry": 0.16, "isotope": "2H", "quadrupole_coupling_size_MHz": 0.223, "highest_NQR_line_MHz": 0.176}, "H2": {"Vzz_1e21_V_per_m2": 3.38, "asymmetry": 0.16, "isotope": "2H", "quadrupole_coupling_size_MHz": 0.234, "highest_NQR_line_MHz": 0.185}, "H3": {"Vzz_1e21_V_per_m2": 2.61, "asymmetry": 0.05, "isotope": "2H", "quadrupole_coupling_size_MHz": 0.18, "highest_NQR_line_MHz": 0.138}, "H4": {"Vzz_1e21_V_per_m2": 2.28, "asymmetry": 0.12, "isotope": "2H", "quadrupole_coupling_size_MHz": 0.158, "highest_NQR_line_MHz": 0.123}, "H5": {"Vzz_1e21_V_per_m2": 2.57, "asymmetry": 0.06, "isotope": "2H", "quadrupole_coupling_size_MHz": 0.178, "highest_NQR_line_MHz": 0.136}, "C1": {"Vzz_1e21_V_per_m2": 3.98, "asymmetry": 0.75}, "C2": {"Vzz_1e21_V_per_m2": 3.33, "asymmetry": 0.49}, "C3": {"Vzz_1e21_V_per_m2": 3.02, "asymmetry": 0.4}, "C4": {"Vzz_1e21_V_per_m2": 4.28, "asymmetry": 0.43}, "O1": {"Vzz_1e21_V_per_m2": -16.4, "asymmetry": 0.94, "isotope": "17O", "quadrupole_coupling_size_MHz": 10.2, "highest_NQR_line_MHz": 2.71}, "O2": {"Vzz_1e21_V_per_m2": -16.1, "asymmetry": 1.0, "isotope": "17O", "quadrupole_coupling_size_MHz": 9.94, "highest_NQR_line_MHz": 2.63}, "O3": {"Vzz_1e21_V_per_m2": -14.0, "asymmetry": 0.24, "isotope": "17O", "quadrupole_coupling_size_MHz": 8.67, "highest_NQR_line_MHz": 2.57}, "O4": {"Vzz_1e21_V_per_m2": -12.3, "asymmetry": 0.7, "isotope": "17O", "quadrupole_coupling_size_MHz": 7.64, "highest_NQR_line_MHz": 2.12}, "O5": {"Vzz_1e21_V_per_m2": 12.1, "asymmetry": 0.08, "isotope": "17O", "quadrupole_coupling_size_MHz": 7.5, "highest_NQR_line_MHz": 2.25}, "O6": {"Vzz_1e21_V_per_m2": -12.0, "asymmetry": 0.55, "isotope": "17O", "quadrupole_coupling_size_MHz": 7.45, "highest_NQR_line_MHz": 2.12}}}, "structure": {"cell": {"a": 5.027, "b": 8.22, "c": 7.407, "beta": 107.7}, "sites": [["Li", "2a", 0.0507, 0, 0.1601], ["H", "2a", 0.0974, 0.2969, 0.1384], ["H", "2a", 0.1414, 0.1765, 0.8701], ["H", "2a", 0.339, 0.7375, 0.6961], ["H", "2a", 0.3904, 0.3762, 0.6383], ["H", "2a", 0.4231, 0.031, 0.7412], ["C", "2a", 0.0151, 0.3651, 0.4764], ["C", "2a", 0.1737, 0.8143, 0.7177], ["C", "2a", 0.3021, 0.9704, 0.8224], ["C", "2a", 0.4992, 0.9221, 0.0161], ["O", "2a", 0.037, 0.7264, 0.8263], ["O", "2a", 0.0756, 0.065, 0.8373], ["O", "2a", 0.0852, 0.9346, 0.414], ["O", "2a", 0.2705, 0.3585, 0.9807], ["O", "2a", 0.2801, 0.3319, 0.5095], ["O", "2a", 0.4227, 0.9458, 0.1601]], "relaxed_in": "r²SCAN+rVV10", "starting_structure": "a measured one from the Crystallography Open Database"}, "ground_state": {"method": "r²SCAN+rVV10", "program": "dft", "energy_above_hull_meV_per_atom": 132, "magnetic_order": "none"}, "notes_on_the_results": {"notes": ["Where the asymmetry is near 1, Vzz's sign and axis say little."]}, "run_times": {"this_property": ["r²SCAN+rVV10 single point with electric field gradients (32 atoms, 144 k-points): 23 s on 16 vCPUs (AMD EPYC)."]}}